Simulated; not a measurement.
{"formula": "BiMn(BO3)2", "space_group": "P-1", "property": "band gap and magnetic moments under pressure", "method": {"name": "r²SCAN+U (U = 1.7 eV on Mn), from cells of slightly less and more volume with the shape and atoms relaxed, at 0 K", "program": "dft", "known_error": "In our tests of r²SCAN on nine mostly stiff crystals without moments, the gap's dE/d ln V was on average 1.0 eV from the measured one and its dE/dP 7 meV per GPa, though a soft crystal's error per GPa can be many times that, and those tests say nothing of a magnet's slopes."}, "notes": ["The slopes leave out spin–orbit coupling, which can change them.", "The remaining notes are on the crystal's structure and ground state.", "In our tests on oxides, the gap in r²SCAN with a U missed measured ones by 0.5 eV on average, and was about as often too wide as too narrow.", "r²SCAN+U can choose the wrong magnetic order, or give one to a crystal that really has none.", "With a U, an order of the d orbitals can distort a crystal far more than it really does."], "caution": "Some of these results are doubtful; see the notes after them.", "structure": {"cell": {"a": 4.756, "b": 4.885, "c": 5.881, "alpha": 90.99, "beta": 111.99, "gamma": 117.88}, "sites": [["Bi", "1a", 0, 0, 0], ["Mn", "1g", 0, 0.5, 0.5], ["B", "2i", 0.4861, 0.2521, 0.7189], ["O", "2i", 0.2179, 0.4881, 0.2813], ["O", "2i", 0.22, 0.2963, 0.7231], ["O", "2i", 0.4629, 0.9671, 0.7385]], "relaxed_in": "r²SCAN+U (U = 1.7 eV on Mn)", "starting_structure": "a calculated one from the Alexandria database"}, "values": {"gap_slope_with_pressure_meV_per_GPa": -4.0, "gap_slope_with_log_volume_eV": 0.55, "least_direct_gap_slope_with_log_volume_eV": 0.26, "log_moment_slope_with_log_volume": 0.28, "hydrostatic_bulk_modulus_GPa": 139}, "ground_state": {"method": "r²SCAN+U", "program": "dft", "energy_above_hull_meV_per_atom": 23, "band_gap_eV": 1.03, "band_gap_with_spin_orbit_eV": 0.98, "magnetic_order": "antiferromagnetic"}, "notes_on_the_results": {"notes": ["With 2% less and more volume (steps of 0.02 in ln V), and the shape and atoms relaxed, in the same magnetic order, the pressure changes by +2.92 and −2.65 GPa, which is a bulk modulus of 139 GPa. Each 1% of volume changes a by 0.15%, b by 0.19% and c by 0.48%, and the angles too.", "The r²SCAN+U gap changes by −11 meV when squeezed and by +11 meV when stretched, so dE/d ln V is 0.55 eV and dE/dP is −4.0 meV per GPa.", "The least direct gap changes by −6 meV when squeezed and by +4 meV when stretched, so its dE/d ln V is 0.26 eV and its dE/dP is −1.9 meV per GPa.", "The integral of the spin density's size, which is 0.43 μB per atom, changes by −0.54% when squeezed and by +0.57% when stretched, so d ln m/d ln V is 0.28.", "A slope of under 1 eV in the volume is within the method's error, so even its sign is unsure.", "The remaining notes are on the crystal's structure and ground state.", "The crystal's relaxation began in space group R-3 with 10 atoms in the primitive cell, and didn't keep that symmetry."]}, "run_times": {"this_property": ["r²SCAN+U relaxation in a fixed cell, 9 runs (20 atoms, 192 k-points, spin-polarised): from 31 s (2 steps) to 49 s (6 steps) on 16 vCPUs (AMD EPYC), summing to 6.2 min.", "r²SCAN+U single point with band energies, 3 runs (20 atoms, 192 k-points, bands at 96 k-points, spin-polarised): 17 to 26 s each on 16 vCPUs (AMD EPYC), summing to 68 s.", "Together these used 2.0 vCPU-hours."]}}